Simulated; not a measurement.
{"formula": "Mg3Ir4Ga4", "space_group": "Immm", "property": "Mössbauer parameters", "of": {"nucleus": "193Ir"}, "method": {"name": "r²SCAN", "program": "dft", "known_error": "These runs use's own PAW data, which differ from the ground state's."}, "notes": ["Spin–orbit coupling is left out, which can move the gradients at and beside Ir. In our tests it moved some heavy elements' by next to nothing, and Bi's in Bi₂Se₃ by over half.", "Where the asymmetry is near 1, the signs and Vzz's axis say little.", "The line was fitted to shifts from −2.26 to +0.26 mm/s, so one outside that range may be further off."], "values": {"sites": {"Ir1": {"isomer_shift_mm_per_s": 0.35, "quadrupole_splitting_mm_per_s": 3.25, "Vzz_1e21_V_per_m2": 18.7, "asymmetry": 0.91, "Vzz_axis": "along b"}, "Ir2": {"isomer_shift_mm_per_s": 0.23, "quadrupole_splitting_mm_per_s": -2.26, "Vzz_1e21_V_per_m2": -14.5, "asymmetry": 0.27, "Vzz_axis": "along a"}}, "mean_isomer_shift_mm_per_s": 0.29}, "structure": {"cell": {"a": 3.019, "b": 7.965, "c": 14.62}, "sites": [["Mg", "2a", 0, 0, 0], ["Mg", "4j", 0.5, 0, 0.4019], ["Ir", "4h", 0, 0.2182, 0.5], ["Ir", "4i", 0, 0, 0.2483], ["Ga", "8l", 0, 0.3003, 0.3375]], "relaxed_in": "r²SCAN", "starting_structure": "a calculated one from the Alexandria database"}, "ground_state": {"method": "r²SCAN", "program": "dft", "energy_above_hull_meV_per_atom": 86, "magnetic_order": "none"}, "notes_on_the_results": {"notes": ["The parameters are for atoms at rest. Velocities are for the γ ray of 73 keV. The splitting has the sign of eQVzz, for the ground level's tabulated quadrupole moment Q of +751 mb (Stone, IAEA, INDC(NDS)-0833, 2021). A site's number counts its element's sites in the structure's order.", "By Löwdin's projections in the DFT code, Ir1's d orbitals hold 8.49 electrons, and dxy + dx²−y² − (dxz + dyz)/2 − dz² is −0.15, with z along the axis of Vzz; Ir2's d orbitals hold 8.30 electrons, and dxy + dx²−y² − (dxz + dyz)/2 − dz² is +0.09, with z along the axis of Vzz. These counts move charge from anions to cations, so they compare only between sites with like neighbours, and to about 0.03 electron. A positive imbalance makes Vzz more positive, but uneven p orbitals, which aren't counted, often outweigh it.", "The isomer shift is against Ir metal, from the density at the nucleus by a straight line that is fitted to the measured shifts of 7 sites. So few sites make the known error itself unsure, and five of them are complex ions, which we calculated in salts of our own choice."]}, "run_times": {"this_property": ["r²SCAN single point with electric field gradients (11 atoms, 1,080 k-points): 80 s on 4 vCPUs (Intel Xeon).", "r²SCAN single point with electric field gradients on a coarser k-mesh as a check (11 atoms, 540 k-points): 46 s on 4 vCPUs (Intel Xeon).", "r²SCAN single point (11 atoms, 540 k-points): 39 s on 4 vCPUs (AMD EPYC).", "Together these used 11 vCPU-minutes."]}}